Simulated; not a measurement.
{"formula": "Ba3V2Se8", "space_group": "R-3m", "property": "Seebeck coefficient against doping and temperature", "of": {"carriers": "electrons"}, "method": {"name": "Boltzmann equation at a constant relaxation time, on HSE06's bands with spin–orbit coupling, as our own script fitted them to its levels and r²SCAN's", "program": "The DFT code and BoltzTraP2 26.3.1", "known_error": "In our tests on 16 doped crystals with gaps under 1 eV in r²SCAN, it missed 66 measured coefficients by 20 μV/K in the median, and nine in ten by under 70. Our checks add no k-points between the lines that a note describes, so a value can occasionally be off by several times what they show, above all where many bands cross near an edge, as in a supercell."}, "notes": ["Each mass is that of one parabolic band with as many electrons and the same conductivity or Seebeck coefficient.", "The values without an axis are for grains of all orientations side by side.", "While one sign of carrier conducts, the coefficient depends on how the relaxation time changes with energy, and not on its length. The second set of values has scattering in proportion to the density of states, which in doped crystals missed measurements by more, nearly always falling short, and sometimes had the wrong sign.", "The highest power factor is sought among the dopings of 10¹⁷ to 10²¹ per cm³ that give the coefficient the carriers' own sign, and leave the Fermi level within 0.5 eV of the gap.", "Doping only moves the Fermi level in the static crystal's bands, which is crude at 10²¹ per cm³. Phonon drag and polarons are left out, and whether the crystal can be so doped or so heated isn't calculated."], "caution": "Some of these results are doubtful; see the notes after them.", "structure": {"cell": {"a": 6.942, "c": 27.347}, "sites": [["Ba", "3a", 0, 0, 0], ["Ba", "6c", 0, 0, 0.2099], ["V", "6c", 0, 0, 0.4075], ["Se", "6c", 0, 0, 0.3251], ["Se", "18h", 0.1595, 0.8405, 0.1052]], "relaxed_in": "r²SCAN+rVV10", "starting_structure": "a calculated one from the Open Quantum Materials Database"}, "values": {"net_doping_per_cm3": [1e+18, 1e+19, 1e+20, 1e+21], "seebeck_coefficient_microvolt_per_K": {"300 K": [-690, -492, -294, -104], "600 K": [-743, -544, -346, -146], "900 K": [-760, -576, -378, -179]}, "seebeck_coefficient_with_scattering_by_density_of_states_microvolt_per_K": {"300 K": [-656, -458, -260, -73], "600 K": [-721, -523, -325, -130], "900 K": [-603, -562, -366, -171]}, "seebeck_coefficient_by_axis_microvolt_per_K": {"a": {"300 K": [-692, -494, -296, -105], "600 K": [-744, -546, -347, -147], "900 K": [-756, -578, -380, -182]}, "c": {"300 K": [-687, -488, -291, -100], "600 K": [-741, -542, -344, -144], "900 K": [-768, -572, -373, -174]}}, "conductivity_over_relaxation_time_1e18_per_ohm_m_s": {"300 K": [0.011, 0.11, 1.1, 9.2], "600 K": [0.0077, 0.077, 0.76, 6.5], "900 K": [0.0057, 0.057, 0.56, 4.9]}, "conductivity_over_relaxation_time_by_axis_1e18_per_ohm_m_s": {"a": {"300 K": [0.011, 0.11, 1.1, 9.2], "600 K": [0.0077, 0.077, 0.75, 6.5], "900 K": [0.0058, 0.057, 0.56, 5.0]}, "c": {"300 K": [0.011, 0.11, 1.1, 9.3], "600 K": [0.0078, 0.078, 0.76, 6.5], "900 K": [0.0057, 0.057, 0.56, 4.9]}}, "undoped_seebeck_coefficient_microvolt_per_K": {"900 K": 674}, "undoped_seebeck_coefficient_with_scattering_by_density_of_states_microvolt_per_K": {"900 K": 830}, "undoped_seebeck_coefficient_by_axis_microvolt_per_K": {"a": {"900 K": 730}, "c": {"900 K": null}}, "undoped_conductivity_over_relaxation_time_1e18_per_ohm_m_s": {"900 K": 0.0015}, "undoped_conductivity_over_relaxation_time_by_axis_1e18_per_ohm_m_s": {"a": {"900 K": 0.0021}, "c": {"900 K": 0.00038}}, "undoped_carriers_of_each_sign_per_cm3": {"900 K": 3.2e+16}, "fermi_level_above_the_conduction_band_bottom_eV": {"300 K": [-0.15, -0.09, -0.03, 0.05], "600 K": [-0.36, -0.24, -0.12, 0.02], "900 K": [-0.58, -0.4, -0.22, -0.03]}, "conductivity_mass_in_electron_masses": {"300 K": [2.5, 2.5, 2.6, 3.1], "600 K": [3.7, 3.7, 3.7, 4.3], "900 K": [5.0, 5.0, 5.0, 5.7]}, "seebeck_mass_in_electron_masses": {"300 K": [4.6, 4.6, 4.5, 3.8], "600 K": [3.5, 3.5, 3.4, 2.9], "900 K": [2.9, 2.9, 2.9, 2.7]}, "highest_power_factor_over_relaxation_time_1e10_W_per_m_K2_s": {"300 K": 13, "600 K": 15, "900 K": 16}, "doping_at_that_power_factor_per_cm3": {"300 K": 4e+20, "600 K": 6e+20, "900 K": 8e+20}, "seebeck_coefficient_at_that_power_factor_microvolt_per_K": {"300 K": -178, "600 K": -193, "900 K": -196}, "gap_of_these_bands_eV": 1.5}, "ground_state": {"method": "r²SCAN+rVV10", "program": "dft", "energy_above_hull_meV_per_atom": 14, "magnetic_order": "none"}, "notes_on_the_results": {"notes": ["The bands are r²SCAN's, corrected by a fit to HSE06's own levels at 34 k-points. Near the edges the fit misses a point that is left out of it by about 7 meV, on average.", "The bands have a gap of 1.50 eV, against a gap of 0.97 eV in r²SCAN with spin–orbit coupling.", "Within 0.3 eV of their bottom, the conduction bands have minima at the zone-boundary point k = (0.5, 0, 0.5) (3 valleys). Here k is in the reciprocal axes of the conventional cell. Valleys with a barrier of under 15 meV between them count as one. Where two bands cross, the interpolation can make the crossing look like a valley.", "The sums count the calculated bands' states within 1.2 eV of the band edges, with BoltzTraP2's limit on the Fermi function's argument (fd._FD_XMAX) set to 60. For the second set, our script finds the mean squared velocity at each energy in bins of 0.005 meV, on up to eight randomly shifted k-meshes.", "BoltzTraP2 interpolated the bands from 232 k-points that symmetry leaves distinct, and misses further points near the edges by about 1 meV. The crystal's lattice planes lie up to 9.1 Å apart, so each k-point near a band edge was put on a line of 12 across the zone, at right angles to those planes. As a check, the sums were repeated with lines of half as many, and with a Fourier series that is smoother from one line to the next, each time with other random shifts. That changes the given tables of Seebeck coefficients and conductivities by 1% or less, with a coefficient's size taken as at least 86 μV/K and at most 500. Any that it changes by over 5%, or doesn't give, is null, as is an axis's coefficient wherever its conductivity is. So is any mass or power factor that rests on one, or itself changes by over 10%, or whose best doping isn't settled.", "The undoped crystal's own electrons and holes change the coefficient by 10 μV/K or more up to 10¹⁸ per cm³ at 900 K, and the second set's often at heavier doping and lower temperature too. Those values hang on the gap, and on giving electrons and holes the same relaxation time.", "The undoped values hang on the gap, and the coefficient above all on the assumption that electrons and holes have the same relaxation time. At 900 K they hold only for a perfect crystal, since a real one's defects can outnumber so few carriers. At 300 and 600 K so few carriers cross the gap that they aren't given.", "The remaining notes are on the crystal's structure and ground state.", "At its size, the gap in r²SCAN+rVV10 is typically 20 to 40% too narrow, by our tests, and can be under half the real one."]}, "run_times": {"this_property": ["r²SCAN single point, 2 runs (13 atoms): 9 s (25 k-points) and 16 s (108 k-points) on 4 vCPUs (AMD EPYC).", "r²SCAN single point with band energies, 3 runs (13 atoms, 25 k-points): from 11 s (bands at 7 k-points) to 22 s (bands at 40 k-points) on 4 vCPUs (AMD EPYC), summing to 54 s.", "r²SCAN+SOC single point with band energies, 7 runs (13 atoms, 25 k-points): from 8 s (bands at 4 k-points) to 41 s (bands at 51 k-points) on 16 vCPUs, summing to 3.1 min.", "Gaussian-process model of a hybrid's correction to the bands, 3 runs: 1 s each on 4 vCPUs (Intel Xeon), summing to 3 s.", "HSE06+SOC single point with band energies, 4 runs (13 atoms, 16 k-points, light settings): from 1.7 min (bands at 6 k-points) to 3.0 min (bands at 9 k-points) on 32 vCPUs (AMD EPYC), summing to 8.5 min.", "r²SCAN+SOC single point with band energies, 2 runs (13 atoms, 25 k-points): 94 s (bands at 59 k-points) and 1.9 min (bands at 60 k-points) on 16 vCPUs (Intel Xeon).", "BoltzTraP2, band interpolation and Boltzmann transport, 3 runs (13 atoms, 15 bands): from 15 s to 19 s (both of those: 232 irreducible k-points) on 4 vCPUs (AMD EPYC), summing to 49 s.", "BoltzTraP2, band interpolation and search for valleys (13 atoms, 15 bands, 119 irreducible k-points): 3 s on 4 vCPUs (AMD EPYC).", "Together these used 6.4 vCPU-hours."]}}